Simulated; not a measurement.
{"formula": "RaSrGdBiO6", "space_group": "C2/c", "property": "relaxed structure and formation energy", "method": {"name": "r²SCAN", "program": "dft", "known_error": "On oxides and halides in our tests, it missed measured formation enthalpies by 0.07 eV per atom and volumes by 1% on average."}, "notes": ["DFT took every step of the relaxation. No distortion of lower symmetry was looked for, except any that an order of spins or orbitals brings, so the crystal may be unstable against one.", "The values with spin–orbit coupling rest on a further run, with no atom moved and the spins started along c. All the others leave it out. In our tests on four compounds of Pb, formation energies lay 0.12 eV per atom below measured enthalpies on average without the coupling, and 0.03 below with it.", "The hull is built from a list of measured and predicted phases of these elements, in the same method. Most of those were relaxed by a learned potential and then loosely by DFT, which in a few left the potential's cell as it was.", "Without spin–orbit coupling, which lowers free atoms of Tl, Pb, Bi and Po, the cohesive energy is too high.", "A label such as O1 counts that element's sites, in the structure's order.", "Nearly all the compounds of Ra from which the hull is built are copies of like elements' compounds, so a missing competing phase is likelier than usual.", "Radium has no stable isotope, so this crystal is radioactive.", "The gap in r²SCAN is typically 20 to 30% too narrow, by our tests.", "r²SCAN can choose the wrong magnetic order, or give one to a crystal that really has none."], "caution": "Some of these results are doubtful; see the notes after them.", "structure": {"cell": {"a": 8.595, "b": 8.636, "c": 8.617, "beta": 90.08}, "sites": [["Ra", "4e", 0, 0.5087, 0.25], ["Sr", "4e", 0, 0.0122, 0.25], ["Gd", "4c", 0.25, 0.25, 0], ["Bi", "4d", 0.25, 0.25, 0.5], ["O", "8f", 0.0104, 0.2136, 0.546], ["O", "8f", 0.2023, 0.2359, 0.2597], ["O", "8f", 0.2224, 0.4912, 0.4986]], "relaxed_in": "r²SCAN", "before_relaxation": {"source": "a guess, made by putting other elements into another crystal's structure, with its cell estimated from like compounds, by learned potentials and a fit to DFT's volumes", "space_group": "P-1", "cell": {"a": 6.08, "b": 6.129, "c": 8.63, "alpha": 89.87, "beta": 89.8, "gamma": 89.97}, "sites": [["Ra", "2i", 0.006, 0.523, 0.2502], ["Sr", "2i", 0.4928, 0.0324, 0.2496], ["Gd", "1a", 0, 0, 0], ["Gd", "1h", 0.5, 0.5, 0.5], ["Bi", "1b", 0, 0, 0.5], ["Bi", "1e", 0.5, 0.5, 0], ["O", "2i", 0.0853, 0.9998, 0.7403], ["O", "2i", 0.2102, 0.272, 0.4651], ["O", "2i", 0.225, 0.2912, 0.0311], ["O", "2i", 0.2757, 0.7944, 0.4517], ["O", "2i", 0.3001, 0.7801, 0.0469], ["O", "2i", 0.4345, 0.5396, 0.7592]]}}, "values": {"formation_energy_eV_per_atom": -2.574, "energy_above_hull_meV_per_atom": 27, "cohesive_energy_eV_per_atom": 5.24, "band_gap_eV": 2.41, "gap_is_direct": false, "least_direct_gap_eV": 2.64, "density_g_per_cm3": 8.06, "volume_Å3_per_atom": 15.99, "magnetic_order": "antiferromagnetic", "kind_of_order_is_decided_in_this_method": false, "net_moment_μB_per_formula_unit": 0.0, "formation_energy_with_spin_orbit_eV_per_atom": -2.527, "band_gap_with_spin_orbit_eV": 2.4, "dimensions_of_bonding": 3, "is_polar": false, "nearest_neighbours_Å": {"Bi–O": 2.1, "Gd–O": 2.25, "Sr–O": 2.6, "Ra–O": 2.87}, "neighbours": {"Ra": "10 O at 2.87 to 3.23 Å [2 more O at 3.61 Å]", "Sr": "10 O (4 at 2.60 to 2.63 and 6 at 3.09 to 3.22 Å) [2 more O at 3.50 Å]", "Gd": "6 O (2 at 2.25, 2 at 2.28 and 2 at 2.29 Å) [GdO₆ octahedron]", "Bi": "6 O (2 at 2.10, 2 at 2.11 and 2 at 2.12 Å) [BiO₆ octahedron]", "O1": "1 Bi at 2.12 Å, 1 Gd at 2.29 Å, 2 Sr at 2.63 and 3.09 Å and 1 Ra at 2.97 Å", "O2": "1 Bi at 2.11 Å, 1 Gd at 2.28 Å, 1 Sr at 2.60 Å and 2 Ra at 2.93 and 3.23 Å", "O3": "1 Bi at 2.10 Å, 1 Gd at 2.25 Å, 2 Ra at 2.87 and 2.89 Å and 2 Sr at 3.21 and 3.22 Å"}, "shortest_distances_of_other_pairs_Å": {"Sr–Bi": 3.67, "Sr–Gd": 3.67, "Ra–Gd": 3.69, "Ra–Bi": 3.69}, "lowest_mixture_of_other_formulas": [{"formula": "Ra2GdBiO6", "space_group": "R-3", "share_of_atoms": 0.5, "formation_energy_eV_per_atom": -2.577, "structure_is_by_analogy": true}, {"formula": "Sr2GdBiO6", "space_group": "P2_1/c", "share_of_atoms": 0.5, "formation_energy_eV_per_atom": -2.626, "structure_is_from": "the Materials Project"}], "energy_above_that_mixture_meV_per_atom": 27}, "notes_on_the_results": {"notes": ["The lowest orders that were compared lie within 1 meV per magnetic atom of each other, so in this method the crystal would order only below about 10 K, if at all, unless other pairs of spins couple more strongly.", "The crystal's relaxation began in space group P-1 with 20 atoms in the primitive cell, and ended within 0.03 Å of the higher symmetry of space group C2/c.", "Through its 10 O, Ra shares faces with 2 Sr, 2 Gd and 2 Bi, edges with 2 Ra, 2 Sr, 2 Gd and 2 Bi, and corners with 4 Ra and 6 Sr. Through its 10 O, Sr shares faces with 2 Ra, 2 Sr, 2 Gd and 2 Bi, edges with 2 Ra, 2 Gd and 2 Bi, and corners with 6 Ra. Through its 6 O, Gd shares faces with 2 Ra and 2 Sr, edges with 2 Ra and 2 Sr, and corners with 6 Bi. Through its 6 O, Bi shares faces with 2 Ra and 2 Sr, edges with 2 Ra and 2 Sr, and corners with 6 Gd.", "The formation energy is relative to bcc Ra, fcc Sr (ferromagnetic in r²SCAN, unlike the real metal; the moments lower that metal by about 8 meV per Sr atom), ferromagnetic hcp Gd, rhombohedral Bi and O₂ molecules.", "Another structure of this formula, one built by analogy with a form of BaSrGdBiO₆, in space group P4_2/nnm, lies 1 meV per atom below the crystal, which counts as a tie, and has nearly the same volume.", "The magnetic order is undecided, since the lowest states are too close to rank with confidence.", "The gap depends on the order: in r²SCAN and on the same k-points, another state, with a net moment of 7.0 μB per formula unit, has a gap that is 0.12 eV narrower.", "The band gap is indirect, from the zone-boundary point k = (0.5, 0.5, −0.5) to the zone-boundary point k = (0, 1, 0). The least direct gap lies at the zone-boundary point k = (0, 1, 0). Here k is in the reciprocal axes of the conventional cell."]}, "run_times": {"relaxation_and_ground_state": ["r²SCAN single point, 13 runs (spin-polarised): from 22 s (20 atoms, 24 k-points, light settings) to 77 s (20 atoms, 108 k-points) on 16 vCPUs (Intel Xeon), summing to 8.0 min.", "r²SCAN relaxation, 6 runs (spin-polarised): from 2.0 min (20 atoms, 108 k-points, 2 steps) to 50 min (40 atoms, 3×3×3 k-mesh, 30 steps) on 16 vCPUs (Intel Xeon), summing to 75 min.", "r²SCAN single point with band energies, 3 runs (20 atoms, spin-polarised): from 17 s (24 k-points, bands at 12 k-points) to 1.9 min (108 k-points, bands at 67 k-points) on 16 vCPUs, summing to 3.2 min.", "r²SCAN+SOC single point with band energies (20 atoms, 24 k-points, bands at 12 k-points): 3.9 min on 16 vCPUs (Intel Xeon).", "Together these used 24 vCPU-hours."]}}